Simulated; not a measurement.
{"formula": "Ag2Sc2PuS6", "space_group": "C2/m", "property": "magnetic ground state among collinear orders", "method": {"name": "r²SCAN", "program": "dft", "known_error": "On compounds of Ce, Yb and the actinides in our tests, it told rightly whether a magnet has a net moment or is an antiferromagnet in 29 of 41, and gave moments to 30 of 43 that have no magnetic order."}, "notes": ["The moments are spins alone, and a site's is that within a sphere whose radius is about 0.4 of its atom's shortest bond.", "A label such as S1 counts that element's sites, in the structure's order.", "The values with spin–orbit coupling rest on a further run, with no atom moved and the spins started along c. All the others leave it out. A small change in an actinide's spin doesn't show that the coupling matters little.", "A partly filled 5f shell has several states in r²SCAN, and a calculation can end in one that is up to 0.1 eV per atom above the lowest, with another gap and another ranking of the magnetic orders.", "The moments on plutonium are the spins alone, without the orbital moment, which opposes the spin and is usually as large or larger. The real moments on plutonium, and their order, may be quite different, or they may vanish. With five 5f electrons plutonium's real moment is about 1 μB at most, and with six it is zero, so a larger spin here doesn't mean a larger real moment.", "r²SCAN puts the filled 5f levels of plutonium too high and the empty ones too low, so the real gap may be much wider than r²SCAN's."], "caution": "Some of these results are doubtful; see the notes after them.", "values": {"magnetic_order": "antiferromagnetic", "kind_of_order_is_decided_in_this_method": false, "net_moment_μB_per_formula_unit": 0.0, "site_moments_μB": {"Pu": [4.02, -4.02], "S1": [0.05, -0.05], "S2": [0.04, -0.04]}, "with_spin_orbit": {"sizes_of_spin_moments_μB": {"Pu": 3.8}}, "without_it_on_the_same_k_points": {"sizes_of_spin_moments_μB": {"Pu": 4.02}}, "list_of_orders": [{"order": "spins opposed in none of the Pu–Pu pairs at 6.46 Å, all at 6.60 Å and half at 6.68 Å", "energy_meV_per_magnetic_atom": -163}, {"order": "spins opposed in none of the Pu–Pu pairs at 6.46 Å, none at 6.60 Å and all at 6.68 Å", "energy_meV_per_magnetic_atom": -162}, {"order": "the ground state's order (spins opposed in all of the Pu–Pu pairs at 6.46 Å, all at 6.60 Å and half at 6.68 Å)", "energy_meV_per_magnetic_atom": -162}, {"order": "spins opposed in all of the Pu–Pu pairs at 6.46 Å, none at 6.60 Å and all at 6.68 Å", "energy_meV_per_magnetic_atom": -125}, {"order": "parallel spins", "energy_meV_per_magnetic_atom": 0}]}, "structure": {"cell": {"a": 6.603, "b": 11.611, "c": 6.456, "beta": 100.5}, "sites": [["Ag", "4g", 0, 0.1282, 0], ["Sc", "4h", 0, 0.3344, 0.5], ["Pu", "2c", 0, 0, 0.5], ["S", "4i", 0.3027, 0, 0.2754], ["S", "8j", 0.2084, 0.1744, 0.7213]], "relaxed_in": "r²SCAN", "starting_structure": "a calculated one from the Alexandria database"}, "ground_state": {"method": "r²SCAN", "program": "dft", "energy_above_hull_meV_per_atom": 29}, "notes_on_the_results": {"notes": ["By their coarse meshes of k-points, the list's energies can be several meV off.", "The magnetic order is undecided, since the lowest states are too close to rank with confidence. One of them has a net moment of 4.0 μB per formula unit, and the values are for another. Spins are opposed in all of the Pu–Pu pairs at 6.46 Å and in all at 6.60 Å. The spins form alternating (1 1 −1) layers, 4.6 Å apart. With its spins parallel, the net moment is 4.00 μB per formula unit, which counts the spin outside the spheres too.", "This is the lowest state found from six collinear starts. The list's distances and energies, per Pu, are from rougher runs with fewer k-points, on the structure relaxed from parallel spins. With the two compared states relaxed and with the full k-points, this state lies 0.6 meV per Pu below parallel spins. The order that is lowest in the list has no final run to set against this one, so the pattern of the opposed spins is in doubt. The list leaves out further states, from +1.0 up.", "In its magnetic order, a distortion strains the crystal by up to 0.3% and shifts atoms by up to 0.01 Å, which is averaged out in the structure that is given.", "The list's differences are far larger than the final runs', so its states probably have other fillings of the orbitals, and those differences aren't couplings of the spins."]}}